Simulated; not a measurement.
{"formula": "Hf7TiO16", "space_group": "P1", "property": "orbital make-up of the electronic states", "method": {"name": "r²SCAN, with Löwdin's projections of the states", "program": "our DFT code", "known_error": "In our tests on 61 crystals, our DFT code and VASP agreed within 0.05 eV on a centre and 1 point on a share nine times in ten, but another choice of orbitals often changes a share by 10 to 60% of itself, and typically moves a centre by 0.1 eV, or by 0.3 for an early metal's d and 0.7 for a metal's p."}, "notes": ["Our DFT code projects the states on free atoms' orbitals, made orthogonal by Löwdin's method, and our own script averages over energy, so counts and shares are approximate.", "A shell's centre is the mean energy of the middle 80% of its filled states, over all its element's atoms, and its marks are the means around their 10% and 90% points. Its count includes its share of the bonds, so a formally empty shell has one too.", "What a shell has below the lowest energy that is counted, as in the 2s bands of N, O and F, is left out, so its count can be short.", "Energies are from the valence-band top, and states are counted down to −12 eV. A shell may have gaps between its marks, so its centre is a mean and needn't be a level. Weight in a distant band can pull a mark far out, and the centre too.", "The shares of the highest filled and the lowest empty state are means over any states that are degenerate with them. Those within 0.3 eV can differ, since a flatter band nearby can outweigh that state.", "The rest of the states lies in shells that aren't named, such as most elements' outer s, or in no orbital, as between the atoms. Most metals' empty p shells aren't projected on, so their neighbours' counts and shares take in part of that weight.", "These states are calculated without spin–orbit coupling, which would split Hf 5d.", "The remaining notes are on the crystal's structure and ground state.", "In a wide-gap oxide of Ti, V, Nb, Ta, Mo or W, the gap in r²SCAN is typically 0 to 15% below the measured edge of absorption, by our tests."], "structure": {"cell": {"a": 7.06, "b": 7.124, "c": 7.235, "alpha": 118.87, "beta": 119.17, "gamma": 90.49}, "sites": [["Hf", "1a", 0, 0, 0], ["Hf", "1a", 0.0075, 0.5163, 0.0634], ["Hf", "1a", 0.0269, 0.5351, 0.5632], ["Hf", "1a", 0.4781, 0.4805, 0.4979], ["Hf", "1a", 0.4913, 0.5043, 0.9958], ["Hf", "1a", 0.5164, 0.0303, 0.5565], ["Hf", "1a", 0.9709, 0.9864, 0.4948], ["Ti", "1a", 0.5167, 0.0335, 0.071], ["O", "1a", 0.0901, 0.3517, 0.2545], ["O", "1a", 0.1578, 0.5201, 0.8902], ["O", "1a", 0.1704, 0.915, 0.8098], ["O", "1a", 0.2937, 0.1664, 0.6597], ["O", "1a", 0.3516, 0.706, 0.3921], ["O", "1a", 0.3646, 0.1249, 0.3001], ["O", "1a", 0.3793, 0.6273, 0.7487], ["O", "1a", 0.4819, 0.3355, 0.1593], ["O", "1a", 0.5891, 0.8594, 0.2433], ["O", "1a", 0.6491, 0.0246, 0.9026], ["O", "1a", 0.6568, 0.4096, 0.7998], ["O", "1a", 0.8001, 0.6686, 0.6678], ["O", "1a", 0.8363, 0.2129, 0.3938], ["O", "1a", 0.8638, 0.6293, 0.3029], ["O", "1a", 0.8755, 0.1294, 0.7555], ["O", "1a", 0.9851, 0.8443, 0.1669]], "relaxed_in": "r²SCAN", "starting_structure": "an ordered model of a disordered alloy, made by putting other elements into a structure from the Materials Project or the Crystallography Open Database and relaxing it with the learned potential PET-OMat"}, "values": {"filled_shells": {"Hf 5d": {"electrons_per_atom": 1.6, "centre_eV": -3.47, "lower_mark_eV": -4.9, "upper_mark_eV": -1.3}, "Ti 3d": {"electrons_per_atom": 1.9, "centre_eV": -3.01, "lower_mark_eV": -4.6, "upper_mark_eV": -1.1}, "O 2p": {"electrons_per_atom": 4.9, "centre_eV": -2.43, "lower_mark_eV": -4.6, "upper_mark_eV": -0.6}}, "shares_within_0.3_eV_of_the_valence_band_top_percent": {"O 2p": 96, "Hf 5d": 2, "Ti 3d": 1, "the rest": 2}, "shares_within_0.3_eV_of_the_conduction_band_bottom_percent": {"Ti 3d": 80, "O 2p": 11, "Hf 5d": 6, "the rest": 2}, "shares_of_the_highest_filled_state_percent": {"O 2p": 98, "Hf 5d": 1, "the rest": 1}, "shares_of_the_lowest_empty_state_percent": {"Ti 3d": 82, "O 2p": 9, "Hf 5d": 7, "the rest": 2}}, "ground_state": {"method": "r²SCAN", "program": "our DFT code", "energy_above_hull_meV_per_atom": 38, "magnetic_order": "none"}, "run_times": {"this_property": ["Our DFT code, r²SCAN single point with density of states (24 atoms, 5×5×5 k-mesh, 1,100-point k-mesh for the density of states): 4.5 min on 16 vCPUs (AMD EPYC)."]}}